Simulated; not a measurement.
{"property": "XPS core-level shifts at a defect", "host": "β-Ga₂O₃", "formula": "Ga2O3", "space_group": "C2/m", "defect": "Te on a site of O", "symbol": "Te_O(+2)", "charge": 2, "series": ["Core-level shifts of Te in β-Ga₂O₃", "Core-level shifts of the host's atoms around a guest on a site of O in β-Ga₂O₃"], "method": "Every value is calculated by DFT, and not measured, in the plane-wave PAW program VASP 6.6.1. The cell has 170 sites, on a lattice from r²SCAN in our DFT code, with one mean-value k-point, a cutoff of 410 eV, a finer grid for the density than usual and the PAW files Ga_d_GW, O and Te_GW. The start is the lowest state of this charge in an earlier search of many sites, shapes and spins, in r²SCAN and HSE06. Its relaxation is in the meta-GGA r²SCAN, as a closed shell. That state's bonds, charges and core levels are used to choose at most three atoms, within 5.5 Å of the defect. On that structure, r²SCAN, the screened hybrid HSE06 and the GGA PBEsol give each one's binding energy as the difference of two total energies (ΔSCF), without and with a whole core hole. Its electron leaves the cell, the valence electrons relax, and the atoms and the other core electrons are held. The hole has no spin, and there is no spin–orbit coupling. Such an energy holds a constant of the PAW file, so only its shift is given, from a reference in the same supercell. Our own code aligns each cell with the perfect one by its far atoms' core levels, and takes out the potential of a charged defect's images, as Kumagai and Oba's point charges (Phys. Rev. B 89, 195205) in the crystal's calculated static permittivity. Bader charges are from critic2, with the smooth valence density summed in the whole density's basins, so they can differ from all-electron ones. The warm-ups start from neutral atoms' density, which in a charged cell draws a harmless warning from VASP's mixer (BRMIX).", "definitions": "A positive shift is to a higher binding energy. It's that between two peaks of one sample, with one Fermi level, in the limit of few defects. A defect that moves the Fermi level also moves all the peaks together, which isn't counted. A charged defect's own potential is counted, with no screening by free carriers or by a nearby defect of the other sign. The initial-state part is from the Kohn–Sham core level in the ground state, and the screening part is the rest, which is negative where the electrons screen the hole better than at the reference. The final state is the one that an SCF with a closed shell reached, and there are no satellites, widths or intensities. Few atoms lie beside a dilute defect, so a shift doesn't show that its peak could be seen. A small v is a vacancy.", "lab_check": "This method missed its lab check, whose mark was a mean miss of 25%. On 36 shifts of a host's atom with one or two known bonds changed, r²SCAN's mean miss was 0.63 eV, or 56% of the measured shifts' mean size (59% in HSE06 and 52% in PBEsol). Of the 34 that were measured at 0.3 eV or more, it gave 33 the right sign and 1 almost no shift, but it gave the smaller shift of Si–H in silicon the wrong sign. All are lines of O, C, Si, Ge or As, so no metal's line was checked, and none was measured at a lone defect in a bulk crystal. They are of the same bond at a surface, at an interface or in a film, where its strain, screening and charge differ. Our shift was too large in 13 of the 14 where our defect was charged (mostly O–H), and too small in 15 of the 22 where it was neutral. On 6 shifts between two forms of a guest, mostly in heavily doped or implanted samples, r²SCAN's mean miss was 2.55 eV (89%), with every sign right. Most of that miss is from two shifts in SiO₂ between forms of opposite charge, which it made about 2.5 times too large.", "known_error": "In our tests in r²SCAN, a cell about twice as large moved 35 shifts at 16 charged defects by a mean 0.02 eV (1.5% of their mean size) and at most 0.08, and 12 shifts at 6 neutral ones by a mean 0.04 eV (6%) and at most 0.15, at a deep defect in silicon. A cutoff of 600 eV with harder PAW files for the light elements moved 20 shifts by a mean 0.01 eV (0.7%). Like atoms' core levels in the perfect cells differ by up to 0.04 eV, and mostly by under 0.01, so a shift of under 0.1 eV means little. Searching 47 defects again, with three times the random moves, found a state that was over 0.1 eV lower at 5 of their 154 stable charges (3%), all in oxides.", "lines": [{"line": "Te 3d", "atom": "Te1", "which": "the defect's own Te", "neighbours_in_r²SCAN": "1 O at 2.04 Å and 4 Ga at 2.53 to 3.11 Å", "Bader_charge_in_r²SCAN_e": 0.25, "against": "the line of Te_O(0) in the same crystal", "shift_eV": {"r²SCAN": 2.42, "HSE06": 2.56, "PBEsol": 2.21}, "agreement_between_methods": "The three methods agree on the sign. They span 0.35 eV, or 15% of their mean size.", "parts_in_r²SCAN_eV": {"initial_state": 2.31, "screening": 0.11}, "alignment_and_images_included_in_r²SCAN_eV": 0.57, "reference_sites_in_r²SCAN": [{"neighbours": "5 Ga at 2.43 to 2.91 Å and 6 O at 2.82 to 3.09 Å", "Bader_charge_e": -0.53}]}, {"line": "Ga 2p", "atom": "Ga3", "which": "the Ga whose bonds the defect changes most, or one of several such, which is on or near a site of its own, 2.5 Å from the nearest part of the defect", "neighbours_in_r²SCAN": "5 O at 1.91 to 2.15 Å and 1 Te at 2.53 Å", "Bader_charge_in_r²SCAN_e": 1.81, "against": "the line of Ga on the same kind of site in the perfect crystal", "shift_eV": {"r²SCAN": 0.52, "HSE06": 0.55, "PBEsol": 0.51}, "shift_from_the_mean_line_of_all_its_sites_eV": {"r²SCAN": 0.47, "HSE06": 0.5, "PBEsol": 0.45}, "agreement_between_methods": "The three methods agree on the sign. They span 0.04 eV, or 8% of their mean size.", "parts_in_r²SCAN_eV": {"initial_state": 0.87, "screening": -0.35}, "alignment_and_images_included_in_r²SCAN_eV": 0.72, "reference_sites_in_r²SCAN": [{"share": 0.5, "neighbours": "4 O at 1.84 to 1.87 Å", "Bader_charge_e": 1.91, "shift_from_the_mean_eV": 0.04}, {"is_this_atom's": true, "share": 0.5, "neighbours": "6 O at 1.94 to 2.08 Å", "Bader_charge_e": 2.0, "shift_from_the_mean_eV": -0.04}]}, {"line": "O 1s", "atom": "O2", "which": "the O whose bonds the defect changes most, or one of several such, which is on or near a site of its own, 2.0 Å from the nearest part of the defect", "neighbours_in_r²SCAN": "2 Ga at 1.93 to 2.08 Å and 1 Te at 2.04 Å", "Bader_charge_in_r²SCAN_e": -1.2, "against": "the line of O on the same kind of site in the perfect crystal", "shift_eV": {"r²SCAN": 1.56, "HSE06": 1.62, "PBEsol": 1.45}, "shift_from_the_mean_line_of_all_its_sites_eV": {"r²SCAN": 1.33, "HSE06": 1.39, "PBEsol": 1.23}, "agreement_between_methods": "The three methods agree on the sign. They span 0.17 eV, or 11% of their mean size.", "parts_in_r²SCAN_eV": {"initial_state": 2.14, "screening": -0.58}, "alignment_and_images_included_in_r²SCAN_eV": 0.72, "reference_sites_in_r²SCAN": [{"share": 0.33, "neighbours": "4 Ga at 1.87 to 2.08 Å", "Bader_charge_e": -1.31, "shift_from_the_mean_eV": 0.1}, {"share": 0.33, "neighbours": "3 Ga at 1.84 to 1.94 Å", "Bader_charge_e": -1.3, "shift_from_the_mean_eV": 0.12}, {"is_this_atom's": true, "share": 0.33, "neighbours": "3 Ga at 1.84 to 1.94 Å", "Bader_charge_e": -1.3, "shift_from_the_mean_eV": -0.22}]}], "structure_in_r²SCAN": {"shape": "One Te lies 0.65 Å from a 3-fold site of O, with 1 O at 2.04 Å and 4 Ga at 2.53 to 3.11 Å. Of the host's other atoms, these have drawn together: Ga–Ga from 3.61 to 2.79 Å. Of the host's other atoms, these have drawn apart: Ga–O from 1.94 to 2.62 Å. The site of O that holds Te is of kind 3 of 3, which has 3 Ga at 1.84 to 1.94 Å in the perfect crystal.", "largest_force_eV_per_Å": 0.02, "triplet_above_the_closed_shell_at_this_structure_and_k_point_eV": 1.54, "nearest_and_most_shifted_atoms": {"columns": "atom, x, y and z (Å from the defect's middle), Bader charge (e), and initial-state shift (eV; Ga 2p, O 1s and Te 3d) from its own site in the perfect crystal, or for one of the defect's own atoms from its reference", "rows": ["Te1 0.000 0.000 0.000 +0.25 +2.31", "O2 1.714 -0.995 -0.494 -1.20 +2.14", "Ga3 -0.853 -1.576 1.784 +1.81 +0.87", "Ga4 -1.254 0.079 -2.226 +1.81 +1.37", "Ga5 -0.785 1.821 1.829 +1.88 +1.05", "O6 2.077 1.713 -0.785 -1.29 +0.64", "O7 0.497 0.152 -2.840 -1.30 +0.70", "O8 1.134 -1.407 2.433 -1.31 +0.60", "O9 -2.025 -1.503 -1.721 -1.28 +0.57", "O10 -1.967 1.670 -1.661 -1.27 +0.71", "O11 -0.441 -3.024 0.502 -1.29 +0.44", "Ga12 2.530 -1.344 1.218 +1.90 +0.94", "O13 1.150 1.723 2.374 -1.31 +0.63", "Ga14 2.411 0.238 -2.021 +2.00 +1.02", "O15 -0.933 0.169 3.034 -1.30 +0.81", "Ga16 2.485 1.721 1.026 +1.90 +0.73", "Ga17 2.343 -3.000 -2.053 +1.97 +1.04", "O18 2.532 -1.383 -3.244 -1.30 +0.98", "O19 -1.313 -1.286 -4.303 -1.30 +0.89"]}, "references": {"Te_O(0)": "One Te lies 0.55 Å from a 3-fold site of O, with 5 Ga at 2.43 to 2.91 Å and 6 O at 2.82 to 3.09 Å. The site of O that holds Te is of kind 3 of 3, which has 3 Ga at 1.84 to 1.94 Å in the perfect crystal."}, "primitive_cell_Å": ["0.0000 3.0398 0.0000", "-1.3888 0.0000 5.6410", "6.1283 -1.5199 0.0022"], "supercell_matrix": [[-2, -2, -1], [-4, 1, 0], [1, -1, -2]], "nearest_image_Å": 12.6}, "run_times": ["r²SCAN relaxation in VASP, with core levels and a triplet's single point, 2 runs (170 atoms): 2,035 to 2,175 s each on 16 vCPUs (AMD EPYC).", "r²SCAN relaxation of the perfect cell in VASP, with core levels (170 atoms): 1,010 s on 16 vCPUs (AMD EPYC).", "r²SCAN single point in VASP, and its Bader charges in critic2, 3 runs (170 atoms): 614 to 645 s each on 16 vCPUs (AMD EPYC, Intel Xeon).", "r²SCAN single points without a core hole and with each, in VASP, from a semilocal warm-up, 4 runs (170 atoms): 1,071 to 2,180 s each on 16 vCPUs (AMD EPYC, Intel Xeon).", "HSE06 single point without a core hole, in VASP, from a semilocal warm-up, 3 runs (170 atoms): 2,408 to 4,271 s each on 16 vCPUs (AMD EPYC, Intel Xeon).", "HSE06 single point with a core hole, in VASP, from a semilocal warm-up, 9 runs (170 atoms): 2,048 to 4,028 s each on 16 vCPUs (AMD EPYC, Intel Xeon).", "PBEsol single points without a core hole and with each, in VASP, from a semilocal warm-up, 4 runs (170 atoms): 585 to 755 s each on 16 vCPUs (AMD EPYC).", "PBEsol single point without a core hole, in VASP, from a semilocal warm-up (170 atoms): 371 s on 16 vCPUs (AMD EPYC)."]}